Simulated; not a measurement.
{"formula": "VS4", "space_group": "C2/c", "property": "a calculation that gave no result", "of": {"calculation": "a search for hops in a learned potential", "settings": {"ion": "S", "by": "vacancy", "charge": 0}}, "method": {"name": "a search for hops in a learned potential, for the crystal as relaxed in r²SCAN+rVV10", "program": "UPET 0.3.1, and the DFT code"}, "notes": ["The remaining notes are on the crystal's structure and ground state.", "Without a U, the gap in r²SCAN+rVV10 of a compound with moments on an open d shell can be several times too narrow.", "r²SCAN+rVV10 can choose the wrong magnetic order, or give one to a crystal that really has none."], "structure": {"cell": {"a": 12.807, "b": 10.345, "c": 6.792, "beta": 110.87}, "sites": [["V", "8f", 0.1259, 0.2486, 0.3759], ["S", "8f", 0.0168, 0.3464, 0.0278], ["S", "8f", 0.0318, 0.1509, 0.0422], ["S", "8f", 0.2225, 0.2021, 0.7443], ["S", "8f", 0.247, 0.0687, 0.5467]], "relaxed_in": "r²SCAN+rVV10", "starting_structure": "a measured one from the Crystallography Open Database"}, "ground_state": {"method": "r²SCAN+rVV10", "program": "dft", "energy_above_hull_meV_per_atom": 0, "magnetic_order": "antiferromagnetic"}, "notes_on_the_results": {"notes": ["No barrier is given for S by vacancies in a neutral cell, since the search in the learned potential failed to reach the saddle of a hop that may decide the barrier. So DFT had no sound path to calculate. The search ran in the learned potential PET-OMat, in a supercell of 80 atoms that repeats every 12.4 Å, with the crystal's lattice held. The vacancy and its saddles were then relaxed again in a cell of 320 atoms (19.5 Å), whose energies are given. The potential has no notion of charge. The vacancy is lowest at S3. It is 0.12 eV higher when split, with one S between two empty sites, S1 and S3, that lie 3.32 Å apart (that S has 1 V at 2.28 Å and 1 S at 2.06 Å); 0.14 eV higher at S1; 0.14 eV higher when split, with one S between two empty sites, S1 and S2, that lie 2.03 Å apart (that S has 2 V at 2.29 Å and 4 S at 3.12 to 3.20 Å); and 0.15 eV higher at S2. A plain vacancy at S4 isn't stable. Energies are counted from the vacancy's lowest form. The vacancy's lowest hops are one from the split form on S1/S2 to S1, of 0.80 Å, with its saddle at 0.15 eV; one from S3 to the split form on S1/S3, of 1.19 Å, at 0.16 eV; one from the split form on S1/S2 to S2, of 1.23 Å, at 0.16 eV; one from S1 to S1, of 3.21 Å, at 0.42 eV (1.16 in the smaller cell); one from the split form on S1/S2 to S1, in which 2 atoms move together, by 3.21 and 0.80 Å, at 0.81 eV (1.17 in the smaller cell). Of 40 candidate hops, 13 were followed to a saddle, and 2 of those proved to be several hops in a row. As the potential relaxes them, without DFT, the hops that it followed to a saddle cross the crystal along c at 0.91 eV, which fails a check and may be far off. That figure doesn't count as a value. Halfway along, and roughly relaxed by the potential in the smaller cell, 2 hops whose saddles weren't reached lie at 0.37 eV and 0.71 eV. The search broke down there, so that is no result. Their bands had their highest images at 7.97 eV and 11.88 eV when given up, which is no result either. Every barrier, place, length and energy here, but the perfect crystal's, comes from structures that the learned potential relaxed and DFT didn't. Fixed settings of the search for hops, unless a run says otherwise: BFGS relaxes the defect's forms to 0.015 eV/Å or for 150 steps, whichever comes first. A band starts with 5 to 9 images between its ends, and has springs of 1 eV/Å² and the improved tangent. FIRE moves it to 0.3 eV/Å or for 25 steps, and then, with its top image climbing and looser limits for the others, to 0.04 eV/Å or for 80 steps. A band that passes a resting place is split there. A top image that hasn't settled is then moved on its own, by BFGS. A hop is given up if its ends relax to other places, if over 0.12 eV/Å is left on its top image, or if an atom jumps over 2.2 Å between images. In a larger cell BFGS relaxes each form and saddle to 0.01 eV/Å or for 110 steps, with a saddle kept from moving along its band. Any band still running 120 minutes into the search is stopped, and so is any relaxation at 180 minutes. Within one search, any second potential only recalculates the energies, with no atom moved, and its figures aren't given here."]}, "run_times": {"this_calculation": ["The learned potential PET-OMat, relaxations and nudged elastic bands for a vacancy's hops (79 atoms, at least 13 paths, minima and saddles relaxed again with 319 atoms): 48 min on 16 vCPUs (Intel Xeon)."]}}